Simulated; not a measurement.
{"formula": "YCu2As2O4Se2", "space_group": "C2/m", "property": "plasma frequency and Fermi velocity", "method": {"name": "r²SCAN", "program": "The DFT code and BoltzTraP2 26.3.1", "known_error": "In our tests on 28 metals, its plasma frequencies missed the measured ones by 13% in the median and were mostly too high, most of all in the magnets Fe and FeSn, at 1.7 and 2.6 times the measured."}, "notes": ["BoltzTraP2 interpolated the bands from 914 irreducible k-points. The sums over the Fermi surface are at 300 K, without spin–orbit coupling. The plasma frequency is Drude's, unscreened. All electrons are taken to have one mean free path λ, which isn't calculated. Correlations that make electrons heavier are left out."], "caution": "Some of these results are doubtful; see the notes after them.", "structure": {"cell": {"a": 5.613, "b": 5.532, "c": 11.828, "beta": 98.27}, "sites": [["Y", "2a", 0, 0, 0], ["Cu", "4h", 0, 0.2633, 0.5], ["As", "4i", 0.4742, 0, 0.1962], ["O", "8j", 0.1752, 0.2725, 0.8873], ["Se", "4i", 0.2046, 0, 0.3773]], "relaxed_in": "r²SCAN", "starting_structure": "a calculated one from the Alexandria database"}, "values": {"plasma_frequency_eV": 1.74, "rms_fermi_velocity_1e5_m_per_s": 2.89, "resistivity_times_mean_free_path_1e-16_ohm_m2": 47.4, "lowest_plasma_frequency_eV": 0.1, "highest_plasma_frequency_eV": 2.18, "resistivity_times_mean_free_path_along_best_axis_1e-16_ohm_m2": 29.9, "resistivity_times_mean_free_path_along_worst_axis_1e-16_ohm_m2": null}, "ground_state": {"method": "r²SCAN", "program": "dft", "energy_above_hull_meV_per_atom": 82, "magnetic_order": "none"}, "notes_on_the_results": {"notes": ["The plasma frequency is 2.18 eV along b, 2.09 along a and 0.10 normal to the ab plane, with a root mean square of 1.74. On their own k-mesh, these sums have 0.23 states per eV and atom at the Fermi level.", "The resistivity times λ is 29.9 × 10⁻¹⁶ Ω m² along b, 33.6 along a and 12000 normal to the ab plane, with a harmonic mean of 47.4. A product of over 999 isn't given as a value, since it is only rough, and the k-mesh's noise can make it far too low.", "A plasma frequency under 0.2 eV may be mostly the k-mesh's noise.", "The remaining notes are on the crystal's structure and ground state.", "The ground state's Fermi level lies about 0.5 eV below a gap of about 0.7 eV, with 1 hole between them for every 11 atoms."]}, "run_times": {"this_property": ["r²SCAN single point with band energies, 5 runs (11 atoms, 300 k-points): from 17 s (bands at 320 k-points) to 45 s (bands at 914 k-points) on 16 vCPUs (Intel Xeon), summing to 2.5 min.", "BoltzTraP2, band interpolation and Boltzmann transport, 3 runs (11 atoms, 3 bands): from 2 s (121 irreducible k-points) to 5 s (914 irreducible k-points) on 4 vCPUs (AMD EPYC), summing to 10 s.", "Together these used 40 vCPU-minutes."]}}